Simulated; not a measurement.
{"formula": "NaBi", "space_group": "P4/mmm", "property": "optical response and colour of a metal", "method": {"name": "r²SCAN+rVV10", "program": "dft", "known_error": "In our tests on 21 metals, its reflectance near 633 nm missed the measured one by 4 percentage points in the median, but by 19 to 28 in copper, TiN and AuAl₂, and in an earlier test by 38 in VN."}, "notes": ["The spectrum is that of independent particles, without local fields or spin–orbit coupling. The free electrons' damping isn't calculated, but taken as 0.1 eV. The transitions between bands are smeared by 0.1 eV, and their lifetimes, which would smooth peaks and dips, are left out.", "The lowest plasmon is taken as the first energy at which ε₁ rises through zero with an ε₂ under 2, or under 5 if that zero is sharp. The strongest peak of energy loss can lie far higher."], "caution": "The crystal's structure or ground state is in some doubt; see the notes after the results.", "structure": {"cell": {"a": 3.388, "c": 4.833}, "sites": [["Na", "1a", 0, 0, 0], ["Bi", "1d", 0.5, 0.5, 0.5]], "relaxed_in": "r²SCAN+rVV10", "starting_structure": "a calculated one from the Materials Project"}, "values": {"unscreened_plasma_energy_of_free_electrons_eV": 7.66, "least_unscreened_plasma_energy_over_polarisations_eV": 3.35, "polarisation_of_plasmon_and_onset": "across c", "lowest_plasmon_eV": 3.65, "interband_onset_eV": null, "width_of_clear_window_above_plasmon_eV": 0.28, "reflectance_percent": {"450 nm": 74, "550 nm": 72, "633 nm": 71, "650 nm": 70}, "permittivity_at_633_nm": {"ε1": -11, "ε2": 1.2}, "interband_ε2": {"0.5 eV": 6.6, "0.75 eV": 1.8, "1 eV": 0.77, "1.25 eV": 0.45, "1.5 eV": 0.36, "2 eV": 0.41, "3 eV": 1.5, "5 eV": 3.7}, "plasmonic_quality_−ε1/ε2_at_633_nm": 9.0, "colour_CIELAB": {"L*": 88, "a*": 0, "b*": -1, "C*": 1}, "sunlight_absorbed_by_an_opaque_piece_percent": 25, "daylight_through_a_10_nm_film_percent": 53, "width_of_hyperbolic_range_eV": 2.08, "absorption_of_a_small_sphere_in_water_um2_per_um3": {"400 to 700 nm": 10, "700 to 1350 nm": 5.4}, "mean_interband_ε2_from_800_to_2500_nm": 1.4}, "ground_state": {"method": "r²SCAN+rVV10", "program": "dft", "energy_above_hull_meV_per_atom": 0, "magnetic_order": "none"}, "notes_on_the_results": {"notes": ["A reflectance is a flat surface's at normal incidence, and the colour is that of its mirror reflection in daylight. They and ε are means over polarisations. The film is free-standing, and the sunlight is AM1.5G. The sphere is far smaller than the wavelength, and a value for a range is a mean over photon energy.", "The crystal is so anisotropic that the film is calculated from the whole tensor of ε, and not from its mean. The film's value is the daylight that passes through flat grains which are much wider than the wavelength, averaged over all their orientations, for unpolarised light that falls face on. A single crystal 10 nm thick would pass 30 to 67%, depending on its orientation. A film whose grains are far smaller than its thickness would pass 51%, by Bruggeman's effective medium. We haven't tested either model of the grains against a measured film, and grains of a size between them can give a value outside both.", "The free electrons' plasma energy is 7.66 eV (9.1 across c and 3.3 along c). The plasmon is given for light polarised across c, where the crystal conducts best. With the transitions between bands, the lowest plasmon lies at 3.65 eV, where that polarisation's ε₁ rises through zero and ε₂, with the free electrons' part, is 0.26. By axis, the lowest plasmons are: 3.65 eV across c and 1.21 eV along c.", "Up to 8 eV, the mean ε₂ of the transitions between bands has local peaks of 10 at 4.2 eV and 8.1 at 6.0 eV. For light polarised across c, the ε₂ of the transitions between bands is already over 1 at 0.3 eV, the lowest energy that is looked at, so no onset is given. But it falls under 1 higher up. Counting only energies below 5 eV, it stays there longest from 1.01 eV, and that stretch ends at 3.93 eV. It stays under 1 from the plasmon up to 3.93 eV, which is a clear window of 0.28 eV.", "At 633 nm, by axis, ε is −19 + 1.4i across c and 6.1 + 0.79i along c. Depending on the polarisation, it reflects 97% across c and 18% along c, a contrast of 79 points.", "Between 0.5 and 5 eV, a small sphere of it in water absorbs with its most prominent peak at 3.21 eV, where its cross-section for each volume is 643 μm² per μm³ and ε is −3.5 + 0.35i for the polarisation that absorbs most. The sphere's plasmon needs ε₁ near −3.5 and a small ε₂.", "From 1.28 eV to 3.36 eV the crystal is hyperbolic: ε₁ is negative for one polarisation and positive for another, and in both larger in size than ε₂. The loss matters least at 2.30 eV, where ε is −13 + 0.89i across c and 8.0 + 0.94i along c. Its lower end is set by the positive ε₁, and just beyond it ε is 0.75 + 0.84i along c. Its upper end is set by the positive ε₁, and just beyond it ε is 17 + 17i along c.", "The remaining notes are on the crystal's structure and ground state.", "Learned potentials relaxed some other structures of this formula and put them higher, and DFT didn't calculate them, so one may still be lower."]}, "run_times": {"this_property": ["r²SCAN+rVV10 single point with independent-particle optics (2 atoms, 972 k-points, 16 empty bands): 52 s on 4 vCPUs (AMD EPYC)."]}}